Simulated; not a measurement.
{"formula": "Ra2MnBr6", "space_group": "P2_1/c", "property": "altermagnetism and spin splitting", "method": {"name": "r²SCAN+U+rVV10 (U = 1.7 eV on Mn)", "program": "dft", "known_error": "Its classing of a given order agreed with a second analysis for all 137 antiferromagnets in our tests, and r²SCAN overstated the largest splitting by 40% in the one metal that we set against photoemission (Yang et al., arXiv:2405.12575)."}, "notes": ["These values belong to the calculated collinear order, which may well not be the real one, and another order would have others.", "The remaining notes are on the crystal's structure and ground state.", "Nearly all the compounds of Ra from which the hull is built are copies of like elements' compounds, so a missing competing phase is likelier than usual.", "In our tests on five chlorides and bromides, the gap in r²SCAN with a U was up to 1.5 eV too narrow.", "r²SCAN+U+rVV10 can choose the wrong magnetic order, or give one to a crystal that really has none."], "caution": "Some of these results are doubtful; see the notes after them.", "values": {"is_altermagnet": true, "largest_spin_moment_within_a_sphere_μB": 4.54, "wave_type": "d", "mean_splitting_in_the_top_1_eV_of_filled_states_eV": 0.01, "mean_splitting_in_the_bottom_1_eV_of_empty_states_eV": 0.009, "largest_splitting_in_those_filled_states_eV": 0.068, "is_clearly_below_other_sorts_of_order": false, "best_other_order_less_best_altermagnet_meV_per_magnetic_atom": 0.3}, "structure": {"cell": {"a": 7.03, "b": 8.354, "c": 12.628, "beta": 125.24}, "sites": [["Ra", "4e", 0.1992, 0.0994, 0.7423], ["Mn", "2a", 0, 0, 0], ["Br", "4e", 0.1253, 0.2082, 0.4567], ["Br", "4e", 0.2788, 0.6696, 0.4589], ["Br", "4e", 0.3328, 0.0138, 0.2528]], "relaxed_in": "r²SCAN+U+rVV10 (U = 1.7 eV on Mn)", "starting_structure": "a guess, made by putting other elements into another crystal's structure, with its cell estimated from like compounds, by learned potentials and a fit to DFT's volumes"}, "ground_state": {"method": "r²SCAN+U+rVV10", "program": "dft", "energy_above_hull_meV_per_atom": 6, "magnetic_order": "antiferromagnetic"}, "notes_on_the_results": {"notes": ["In the calculated order, spins are parallel out to 7.03 Å, and opposed in all of the Mn–Mn pairs at 7.45 Å and in all at 7.57 Å. The real crystal's pattern can be another.", "It is an altermagnet, of d-wave type. No translation or inversion takes one spin's atoms to the other's, but a twofold screw rotation does. So the two spins' bands are split, with a sign that changes across two surfaces through Γ. Of the orders that were searched, the best that isn't an altermagnet lies within 0.5 meV per Mn of it, which is too close to rank. That compares the best order of each sort on the structure and k-points of the search's rougher runs, and so leaves out what each gains by relaxing. An order that alternates from cell to cell is no altermagnet. For each of the 7 distinct ways to double the cell, the one that is most like this order was also run, with no atom moved from this order's own relaxed structure. The lowest of those, which alternates across the (1 1 −2) planes, lies within 0.5 meV per Mn of it, which is too close to rank. The energy that is given for the best other order counts the lowest of the doubled cells too.", "The splittings leave out spin–orbit coupling, and are between each band and the same band of the other spin at its k-point. A mean splitting is over a mesh of 251 k-points that is skewed to keep off the planes where symmetry allows no splitting. The largest splitting found in the top 1 eV of the filled states is 0.068 eV, between −1.07 and −1.00 eV from the valence top, at a point near k = (0.16, 0.1, −0.2). Bands are paired in order of energy, which understates a splitting where they cross. Here k is in the reciprocal axes of the conventional cell.", "The remaining notes are on the crystal's structure and ground state.", "The spins lie 7.0 Å or more apart and hardly couple, so they would be paramagnetic at all but the lowest temperatures."]}, "run_times": {"this_property": ["r²SCAN+U+rVV10 single point with band energies (18 atoms, 72 k-points, bands at 125 k-points, spin-polarised): 2.9 min on 16 vCPUs (Intel Xeon).", "r²SCAN+U+rVV10 single point, 8 runs (spin-polarised): from 56 s (18 atoms, 32 k-points) to 3.7 min (36 atoms, 16 k-points) on 16 vCPUs (Intel Xeon), summing to 20 min.", "Together these used 6.0 vCPU-hours."]}}